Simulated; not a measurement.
{"formula": "AgNO3", "space_group": "R3c", "property": "refractive index and optical absorption", "method": {"name": "r²SCAN by independent particles, moved to HSE06's gap, without excitons, local fields, phonons or spin–orbit coupling", "program": "dft", "known_error": "In our tests on 54 crystals with direct gaps over 1.2 eV, it missed the refractive index measured below the gap by 3% on average, while Abbe numbers were about a quarter too high, and absorption near the edge was often only half the measured."}, "notes": ["Local fields, which are strong in a molecule or a molecular ion, would lower the index most along its bonds, and can halve the birefringence.", "The onsets share the error of HSE06's gap. In our tests on 80 compounds of Cu or Ag, HSE06 missed the measured gap by 0.35 eV on average, and was usually too narrow.", "The remaining notes are on the crystal's structure and ground state.", "r²SCAN puts Cu's and Ag's filled d levels too high, so such a compound's gap is typically 0.8 to 1.5 eV too narrow, and can close."], "caution": "Some of these results are doubtful; see the notes after them.", "values": {"refractive_index_at_long_wavelengths": 1.85, "electronic_permittivity": 3.43, "refractive_index_at_589_nm": 1.91, "refractive_index_at_589_nm_by_polarisation": {"across c": 2.03, "along c": 1.63}, "birefringence_at_long_wavelengths": 0.363, "birefringence_at_589_nm": 0.407, "abbe_number": 20, "onset_of_direct_absorption_at_1_per_μm_eV": 3.78, "onset_above_band_gap_eV": 0.2, "onset_of_direct_absorption_at_10_per_μm_eV": 4.16, "direct_absorption_at_589_nm_per_μm": 0, "efficiency_of_an_ideal_solar_cell_0.5_μm_thick_by_direct_absorption_percent": 0.3}, "measured": ["Measured on AgNO3 (Pbca): refractive index 1.744 (293 K).", "Measured on AgNO3 (Pbca): refractive index 1.729 (at 589 nm).", "Measured on AgNO3 (Pbca): refractive index 1.74 (at 589 nm)."], "structure": {"cell": {"a": 5.155, "c": 16.389}, "sites": [["Ag", "6a", 0, 0, 0], ["N", "6a", 0, 0, 0.2246], ["O", "18b", 0.1264, 0.398, 0.3906]], "relaxed_in": "r²SCAN", "starting_structure": "a calculated one from the Materials Project"}, "ground_state": {"method": "r²SCAN", "program": "dft", "energy_above_hull_meV_per_atom": 0, "magnetic_order": "none"}, "notes_on_the_results": {"notes": ["Every transition is moved up by 1.35 eV, which makes the least direct gap 3.74 eV, as in HSE06. The band gap in HSE06 is 3.58 eV, and without phonons nothing is absorbed between the two.", "The transition across r²SCAN's least direct gap, at Γ, is weak: its Kane energy 2|p|²/m is 0.17 eV, as a mean over polarisations (0.25 across c and 0.00 along c). That is summed over the 2 transitions within about 0.03 eV of the lowest. The first transition at that point whose mean Kane energy is 1 eV or more lies 2.31 eV higher.", "Some polarisation reaches 1 per μm at 3.76 eV, and at 4.15 eV all of them do, a spread of 0.39 eV. By axis, it is first reached at 3.76 eV across c and 4.15 eV along c.", "Up to 11 eV, the mean ε₂, smoothed, has peaks of 3.7 at 4.7 eV, 2.0 at 5.8 eV, 3.1 at 7.4 eV and 2.3 at 10.8 eV.", "Spin–orbit coupling, which is left out, narrows the band gap by 0.06 eV, and may move the onsets by as much."]}, "run_times": {"this_property": ["HSE06 single point with band energies (10 atoms, 108 k-points, bands at 1 k-point): 26 s on 16 vCPUs (Intel Xeon).", "r²SCAN single point with independent-particle optics, 2 runs (10 atoms, 196 k-points): 6 s (1 k-point for the optics, 15 empty bands) and 97 s (29 empty bands) on 4 vCPUs (AMD EPYC).", "Together these used 14 vCPU-minutes."]}}